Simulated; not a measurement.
{"formula": "CaF2", "space_group": "Fm-3m", "property": "point defect", "of": {"defect": "V on Ca's site"}, "method": {"name": "r²SCAN supercell at one k-point, searched from several starting structures in PBEsol, relaxed in VASP, given its energies by single points in our DFT code, corrected for its size, and set against HSE06's band edges, with VASP's changes of energy in a larger supercell of 117 atoms", "program": "VASP 6.6.1 for the supercells' structures, with our DFT code for their energies, our DFT code for the band edges and the permittivity, and pydefect 0.10.1 for the correction", "known_error": "Twenty-nine levels of Ti to Cu, nearly all in tetrahedral semiconductors, were 0.2 eV from measured ones on average, but both in gaps of over 3.5 eV were 0.8 too high; formation energies were 0.5 eV off for Schottky and Frenkel pairs, nearly all in halides, and a like calculation of neutral oxygen vacancies was 0.8 eV off; those tests had no larger supercell. All those tests but the oxygen vacancies' had VASP's energies for the supercells, and not our DFT code's. The cells weren't relaxed again in our DFT code, which would usually change the energies only slightly. A capture's relaxation and emission peak are more sensitive to that."}, "notes": ["Where V has a partly filled d or f shell, its levels are less sure, since r²SCAN misplaces such a shell.", "The remaining notes are on the crystal's structure and ground state.", "The gap of a halide in r²SCAN is typically 25 to 35% too narrow, by our tests."], "caution": "Some of these results are doubtful; see the notes after them.", "values": {"host_band_gap_eV": 9.45, "stable_charges": [3, 2, 1, 0, -1], "transition_levels": [{"charges": "+3/+2", "above_valence_band_eV": 1.53, "below_conduction_band_eV": 7.92}, {"charges": "+2/+1", "above_valence_band_eV": 2.42, "below_conduction_band_eV": 7.03}, {"charges": "+1/0", "above_valence_band_eV": 5.64, "below_conduction_band_eV": 3.8}, {"charges": "0/-1", "above_valence_band_eV": 8.86, "below_conduction_band_eV": 0.59}], "formation_energy_with_fermi_level_at_valence_band_top_eV": {"+3": -8.78, "+2": -7.25, "+1": -4.83, "0": 0.81, "-1": 9.68}, "formation_energy_with_fermi_level_in_mid_gap_eV": -0.11, "growth_for_these_energies": {"favours_the_defect": "most", "chemical_potentials_from_elements_at_0_K_eV": {"V": 0.0, "Ca": -3.61}, "in_equilibrium_with": ["solid VF₂ from the Materials Project"]}, "unpaired_electrons": {"+3": 0, "+2": 1, "+1": 2, "0": 3, "-1": 4}, "capture_of_a_carrier": {"charge_before": 0, "captures": "hole", "zero_phonon_line_eV": 5.64, "relaxation_energy_eV": 2.04, "mean_phonon_energy_meV": 42, "huang_rhys_factor": 48.2, "classical_barrier_to_nonradiative_capture_eV": 1.6, "emission_peak_if_radiative_eV": 3.61, "emission_width_at_300_K_eV": 0.84}}, "structure": {"cell": {"a": 5.44}, "sites": [["Ca", "4a", 0, 0, 0], ["F", "8c", 0.25, 0.25, 0.25]], "relaxed_in": "r²SCAN", "starting_structure": "a measured one from the Crystallography Open Database"}, "ground_state": {"method": "r²SCAN", "program": "our DFT code", "energy_above_hull_meV_per_atom": 0, "magnetic_order": "none"}, "notes_on_the_results": {"notes": ["Charges from +3 to −1 were calculated, in a supercell of 60 atoms whose images lie 10.2 Å apart. There, at one mean-value k-point, away from Γ, VASP relaxed 23 defect structures with PBEsol, and then, with r²SCAN, the best at each charge that the defect held. A relaxation stops, often at its first step in the second functional, once it is predicted to gain under 4 meV more in the first or 8 meV in the second, and that gain is counted. One that runs out of steps may have up to 50 meV left. The size correction (after Kumagai and Oba) uses a static permittivity of 7.2.", "Aligned by the mean electrostatic potential, HSE06's valence-band top lies 1.03 eV below r²SCAN's, and its conduction-band bottom 0.38 eV above r²SCAN's, whose gap is 8.03 eV with the supercell's settings. Unless it is said below, a deep level stays put while those edges move, so its depth changes by that edge's shift.", "The formation energies and levels are from single points in our DFT code with r²SCAN, at the same k-point, on the structures that VASP relaxed: the perfect cell's and the defect's at charges of +3, +2, +1, 0 and −1. The elements' energies are our DFT code's too, as the chemical potentials are. The structures, the spins, the orbitals that decide which states count, the changes in the larger supercell and the relaxation that follows a capture are VASP's. So are r²SCAN's own gap and band edges above, and the energy by which the perfect crystal traps a carrier, which therefore compares only roughly with the energies here.", "With r²SCAN, VASP also relaxed the states that are stable or nearly so in a larger supercell, of 117 atoms whose images lie 12.8 Å apart, and corrected them likewise. That changed their energies by +0.44 eV at +3, +0.21 eV at +2, +0.02 eV at +1, 0.00 eV at 0 and 0.00 eV at −1. The results include those changes, while the structures, the relaxation that follows a capture and any other state's energy are the first cell's. Counting from the valence-band top, the first cell alone gave (+3/+2) at 1.76 eV; (+2/+1) at 2.60 eV; (+1/0) at 5.67 eV; (0/−1) at 8.86 eV. A still larger cell might move (+3/+2) and (+2/+1) by up to as much again, either way.", "At a charge of +3, it has 8 F at 1.84 to 2.01 Å, where Ca had 8 F at 2.36 Å, and 8 F atoms have moved 0.7 to 0.8 Å off their sites. At a charge of +2, with one unpaired electron and 94% of the atoms' spin on one V, it has 8 F at 1.97 to 2.02 Å, where Ca had 8 F at 2.36 Å. At a charge of +1, with two unpaired electrons and 99% of the atoms' spin on one V, it has 8 F at 2.13 Å, where Ca had 8 F at 2.36 Å. At a charge of 0, with three unpaired electrons and 99% of the atoms' spin on one V, it has 8 F at 2.18 to 2.64 Å, where Ca had 8 F at 2.36 Å. At a charge of −1, with four unpaired electrons and 97% of the atoms' spin on one V, it has 4 F at 2.22 Å, where Ca had 8 F at 2.36 Å.", "At a charge of 0 the defect can capture a hole from the valence-band top, which frees 5.64 eV. The atoms then move, by 3.9 amu^½ Å in mass-weighted distance, and give 2.04 eV to phonons, so the emission peaks at 3.61 eV. Of that relaxation, 0.70 eV is the correction for the cell's size, mostly for the ions' polarisation beyond it. The motion and its forces are only those within the cell. By the forces that set off that motion, the phonons' mean energy is 42 meV, and so the Huang–Rhys factor is 48. That makes the band 0.69 eV wide at half its height in the cold, and 0.84 eV at 300 K. The two states' parabolas cross 1.6 eV up, which is the classical barrier to capture without light. Any error in HSE06's gap passes into these energies. Stiff modes rule the phonons' mean energy, so the Huang–Rhys factor is a lower bound. This isn't the light of a transition within V's own d or f shells, which wasn't calculated. The hole is taken from its band's edge, though by this method it first traps itself in this crystal, by 1.76 eV, which would lower the zero-phonon line by as much. In our tests in GaN, this method's emission peaks were 0.15 to 0.9 eV too low.", "F₂ is taken as no richer than at 1000 K and 1 bar, and all else is at 0 K. With the Fermi level less than 4.83 eV above the valence-band top its energy is below zero, so it would form until it had pushed the Fermi level back.", "The size correction reaches 2.0 eV in the first supercell, so the energy at a charge of +3 is less sure. By this method, the last hole at a charge of +3 is bound hardly more deeply, if at all, than one that traps itself in the perfect crystal, which gains 1.76 eV with its self-interaction avoided. So it may belong or pass to the host, and that charge may not be stable. Places off the site weren't searched at a charge of +3, and so small an ion may lie lower at one. Only the nearest neighbours are listed, so longer bonds may be left out. HSE06 often makes so wide a gap too narrow, by a few tenths of an eV or, in the widest, by over 2 eV, so levels may lie further from one edge or both than is given, and one just inside the true gap may be missed. The edges' error also passes into the formation energies of charged states, and of those with a shallow or localised carrier.", "The remaining notes are on the crystal's structure and ground state.", "Only estimates put some other structures of this formula higher, so one may still be lower. They rest partly on a stored DFT result in our DFT code's r²SCAN+rVV10, shifted by a fit to the scale of our DFT code's r²SCAN, and partly on a structure that a learned potential relaxed, and DFT didn't."]}, "run_times": {"this_property": ["Our DFT code, r²SCAN single point, 7 runs: from 3 s (3 atoms, 6×6×6 k-mesh) to 89 s (60 atoms, 1 k-point, spin-polarised, charged cell) on 4 vCPUs, summing to 6.1 min.", "Our DFT code, HSE06 single point with band energies (3 atoms, 5×5×5 k-mesh, bands at 3 k-points): 5 s on 16 vCPUs (AMD EPYC).", "Our DFT code, r²SCAN single point with band energies (3 atoms, 432 k-points, bands at 4 k-points): 3 s on 4 vCPUs (AMD EPYC).", "Our DFT code, r²SCAN DFPT Γ-point phonons, permittivity and Born charges with their ground state (3 atoms, 6×6×6 k-mesh, 6×6×6 k-mesh for the density and further k-points of its own for the field's response): 6 s on 4 vCPUs (AMD EPYC).", "pydefect, finite-size charge corrections, 28 runs: 2 to 3 s each on 4 vCPUs, summing to 71 s.", "Its runs, timed or not, include those on the perfect crystal, and any on an element, but not those behind its hull of competing phases."]}}